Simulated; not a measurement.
{"formula": "NaSr2AlP3", "space_group": "C2/m", "property": "electric field gradients and quadrupole couplings", "method": {"name": "r²SCAN", "program": "dft", "known_error": "In our tests on 74 crystals, 83 quadrupole couplings of various elements lay typically 10% from the measured ones, and within 25% four times in five, though small ones can be far off."}, "notes": ["The gradients are for atoms at rest. Vzz is the tensor's principal value of largest size. A coupling is the size of eQVzz/h, for the isotope's tabulated quadrupole moment Q (Stone, IAEA, INDC(NDS)-0833, 2021). A site's number counts its element's sites in the structure's order."], "caution": "Some of these results are doubtful; see the notes after them.", "values": {"sites": {"Na1": {"Vzz_1e21_V_per_m2": 0.75, "asymmetry": 0.95, "isotope": "23Na", "quadrupole_coupling_size_MHz": 1.89, "highest_NQR_line_MHz": 1.08}, "Na2": {"Vzz_1e21_V_per_m2": -1.73, "asymmetry": 0.9, "isotope": "23Na", "quadrupole_coupling_size_MHz": 4.34, "highest_NQR_line_MHz": 2.44}, "Sr1": {"Vzz_1e21_V_per_m2": -4.3, "asymmetry": 0.29, "isotope": "87Sr", "quadrupole_coupling_size_MHz": 31.7, "highest_NQR_line_MHz": 5.26}, "Sr2": {"Vzz_1e21_V_per_m2": 5.44, "asymmetry": 0.77, "isotope": "87Sr", "quadrupole_coupling_size_MHz": 40.1, "highest_NQR_line_MHz": 6.35}, "Sr3": {"Vzz_1e21_V_per_m2": -6.03, "asymmetry": 0.31, "isotope": "87Sr", "quadrupole_coupling_size_MHz": 44.5, "highest_NQR_line_MHz": 7.36}, "Al1": {"Vzz_1e21_V_per_m2": 1.38, "asymmetry": 0.82, "Vzz_axis": "towards a neighbouring P", "isotope": "27Al", "quadrupole_coupling_size_MHz": 4.9, "highest_NQR_line_MHz": 1.33}, "Al2": {"Vzz_1e21_V_per_m2": -0.83, "asymmetry": 0.88, "Vzz_axis": "at 14° to its shortest bond (to P)", "isotope": "27Al", "quadrupole_coupling_size_MHz": 2.93, "highest_NQR_line_MHz": 0.791}, "P1": {"Vzz_1e21_V_per_m2": 10.2, "asymmetry": 0.52}, "P2": {"Vzz_1e21_V_per_m2": 3.36, "asymmetry": 0.06}, "P3": {"Vzz_1e21_V_per_m2": -1.92, "asymmetry": 0.55}, "P4": {"Vzz_1e21_V_per_m2": 11.9, "asymmetry": 0.04}, "P5": {"Vzz_1e21_V_per_m2": -4.22, "asymmetry": 0.52}}}, "structure": {"cell": {"a": 13.441, "b": 9.062, "c": 11.541, "beta": 107}, "sites": [["Na", "4g", 0, 0.1967, 0], ["Na", "4i", 0.146, 0, 0.2347], ["Sr", "4e", 0.25, 0.25, 0], ["Sr", "4f", 0.25, 0.25, 0.5], ["Sr", "8j", 0.0297, 0.278, 0.6859], ["Al", "4i", 0.1973, 0, 0.7329], ["Al", "4i", 0.4094, 0, 0.8827], ["P", "4i", 0.0868, 0, 0.5123], ["P", "4i", 0.0896, 0, 0.8618], ["P", "4i", 0.4107, 0, 0.0942], ["P", "4i", 0.4126, 0, 0.4868], ["P", "8j", 0.1839, 0.2959, 0.2279]], "relaxed_in": "r²SCAN", "starting_structure": "a calculated one from the Materials Project"}, "ground_state": {"method": "r²SCAN", "program": "dft", "energy_above_hull_meV_per_atom": 0, "magnetic_order": "none"}, "notes_on_the_results": {"notes": ["By Löwdin's projections, Al1's p orbital along the axis of Vzz holds 0.60 electrons, and the two across it 0.63 each on average; Al2's p orbital along the axis of Vzz holds 0.61 electrons, and the two across it 0.63 each on average. These counts move charge from anions to cations, so they compare only between sites with like neighbours, and to about 0.03 electron. In our tests an imbalance of under 0.2 electron followed the gradient poorly.", "Where the asymmetry is near 1, Vzz's sign and axis say little.", "The remaining notes are on the crystal's structure and ground state.", "At its size, the gap in r²SCAN is typically 20 to 40% too narrow, by our tests, and can be under half the real one."]}, "run_times": {"this_property": ["r²SCAN single point with electric field gradients (28 atoms, 72 k-points): 12 s on 16 vCPUs (AMD EPYC).", "r²SCAN single point (28 atoms, 72 k-points): 19 s on 16 vCPUs (AMD EPYC).", "Together these used 8.3 vCPU-minutes."]}}